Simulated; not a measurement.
{"molecule": "Fe(dmbd)(CO)3", "what": "How tricarbonyl(2,3-dimethylbutadiene)iron ionises, takes up an electron and breaks into ions, in the gas", "formula": "C9H10FeO3", "ligands": {"dmbd": "2,3-dimethylbutadiene", "CO": "carbonyl"}, "about": "Each species is calculated as one molecule in vacuum, in its lowest form found. Molecules are chosen to fill series, and some have never been made.", "series": ["The ions of Fe(CO)3L (L neutral), in the gas", "The ions of Fe(dmbd)(CO)ₙ, in the gas", "Ions by the loss of L from Fe(CO)3L (L neutral), in the gas", "Ions by the loss of dmbd from Fe(dmbd)(CO)ₙ, in the gas", "Ions by the loss of CO from Fe(CO)3L (L neutral), in the gas"], "method": {"program": "PySCF 2.15.1, with density fitting. Our own code converges most of its orbitals, by direct minimisation, moves the atoms, and does some of its sums in a faster order.", "structures": "Relaxed in ωB97X-D3(BJ) and def2-TZVP (def2-SVP on C and H past 12 atoms), with core potentials beyond Kr, and with diffuse s and p functions for an anion. Differences of its forces gave the harmonic vibrations. Hirshfeld's charges and spins rest on spherical, spin-restricted Hartree–Fock atoms in their ground configurations, with fractional fillings.", "search": "A neutral's shapes, conformers and spins were searched with the learned potential OrbMol-v2, and then with DFT. Each ion was relaxed in its likely spins, first in def2-SVP, from the neutral's structure, from forms that the potential proposed and, with up to 8 atoms, from stretched and bent ones. It's the lowest form that any start reached, even if its bonds changed. Other isomers weren't searched for, and may lie lower.", "energies": "Differences of single points on those structures, with all electrons and scalar relativity (X2C), in x2c-TZVPPall with diffuse s, p and d functions (on H, x2c-TZVPall with a diffuse s). Each electronic state is the lowest found in ωB97X-D3(BJ), and the other methods start from it. Open shells are unrestricted, and so is a singlet where that was found to lower it. The main method is ωB97M-V, whose VV10 term is added after convergence, and B2GP-PLYP is a double hybrid. Each species has the spin that is lowest in ωB97M-V, unless all three other functionals put another lower. PBE0, and r²SCAN more so, tend to spread a hole or an extra electron too widely, which makes such ions too stable. An anion counts only if it holds its electron, in ωB97M-V and at its own structure, since the energy of one that doesn't depends on the basis.", "shared_terms": "Every method's value includes the same spin–orbit shift, from two-component X2C with Boettger's screening, in a split-valence basis, with 30% exact and 70% non-collinear Slater exchange, whose spin part is scaled where a transition metal's spin would otherwise change. In tests that scaling itself lowered a state by up to 0.14 eV (2% of an ionisation energy), and which states had it isn't recorded. The shift can also miss much of a degenerate level's lowering, which matters most in small radicals of heavy metals. Adiabatic values and thresholds are for 0 K, with the same unscaled zero-point energies. Vertical ones have none. An affinity is positive where the anion lies below the neutral.", "neutrals_whose_search_was_refined_in_PBE0-D3(BJ)_in_dft": ["Fe(dmbd)(CO)3", "Fe(CO)3", "dmbd", "Fe(dmbd)(CO)2", "CO"]}, "checks_against_measurements": ["On 24 measured vertical ionisation energies of transition metals' compounds (d⁰ and d¹⁰ halides and oxides, metallocenes and two carbonyls), ωB97M-V is off by a mean of 0.22 eV (2.3%), which passes the limit of 5% that was set beforehand, as do its trends. It had no case like this one, so this counts as unchecked.", "On 23 measured adiabatic ionisation energies of transition metals' compounds (small oxides, carbonyls, Cp compounds and three monofluorides), ωB97M-V is off by a mean of 0.22 eV (2.9%), which passes the limit of 5% that was set beforehand, as do its trends. It had no case like this one, so this counts as unchecked.", "On 36 measured adiabatic electron affinities of transition metals' compounds (mostly oxides and carbonyls, with only two halides), ωB97M-V is off by a mean of 0.20 eV (9.8%), which passes the limit of 12% that was set beforehand, as do its trends. It had no case like this one, so this counts as unchecked.", "On 14 measured vertical detachment energies (two thirds of them of metal halides' closed-shell anions), ωB97M-V is off by a mean of 0.13 eV (2.7%), but that is too few to judge. It gave no value for 1 more. Its mean signed error is -2.0%, and its largest is 0.22 eV. Its differences between related molecules are 17% off, and 5 of the 5 that are clearly not zero have the right sign. The other methods' mean errors are PBE0-D3(BJ) 11.1% on 14, r²SCAN-D4 15.0% on 14, B2GP-PLYP-D3(BJ) 5.4% on 14, CCSD(T) 1.2% on 14.", "On 16 measured thresholds of dissociative ionisation (of halomethanes, three hydrides and three carbonyls), ωB97M-V is off by a mean of 0.25 eV (2.1%), which passes the limit of 3% that was set beforehand, as do its trends. It had no case like this one, so this counts as unchecked.", "Vertical affinities and the other thresholds have no check of their own."], "check_of_the_search": "120 of these molecules, of up to 25 atoms, were drawn at random and calculated again from other starts, with twice the search. Of 63 main-group ones, 59 kept their ionisation energies and adiabatic affinity within 0.05 eV (about 0.5% of an ionisation energy), and in 1 a value changed by over 0.2 eV or only one search found the ion. Of 57 with a transition metal, 54 kept their ionisation energies and adiabatic affinity within 0.05 eV (about 0.5% of an ionisation energy), and in none a value changed by over 0.2 eV or only one search found the ion.", "check_in_a_second_code": "Psi4 1.11 repeated ωB97M-V's single points for 56 small molecules drawn at random, from its own first guess and with no search for the electronic state. Of 99 adiabatic ionisation energies and affinities, 88 agree within 0.02 eV (about 0.2% of an ionisation energy, or 1% of an affinity), and 9 differ by over 0.1 eV. In 8 of those Psi4's total energies are the higher, as they would be if it stopped in a higher state. The median difference is 0.3 meV. ", "doubts": ["Some of these results are doubtful; see the notes after them."], "ionisation": {"vertical_ionisation_energy": {"eV": {"ωB97M-V": 7.78, "PBE0-D3(BJ)": 7.83, "r²SCAN-D4": 8.0, "B2GP-PLYP-D3(BJ)": 8.64}, "agreement": "They agree on its sign, and span 0.86 eV (11% of ωB97M-V's).", "of_which_eV": {"spin–orbit": 0.0}}, "adiabatic_ionisation_energy": {"eV": {"ωB97M-V": 7.06, "PBE0-D3(BJ)": 7.23, "r²SCAN-D4": 7.5, "B2GP-PLYP-D3(BJ)": 8.16}, "agreement": "They agree on its sign, and span 1.10 eV (16% of ωB97M-V's).", "of_which_eV": {"zero-point": -0.04, "spin–orbit": 0.0}}, "the_ion's_relaxation_from_the_neutral's_structure_in_ωB97M-V_eV": -0.68, "the_orbital_that_is_emptied_in_ωB97M-V": {"percent_on": {"Fe 3d": 55, "C 2p": 30, "O 2p": 8}, "rms_radius_Å": 1.6, "without_that_electron_it_is_a": "doublet"}}, "attachment": {"adiabatic_electron_affinity": {"the_ion_is": "rearranged", "eV": {"ωB97M-V": 0.49, "PBE0-D3(BJ)": 0.75, "r²SCAN-D4": 0.84, "B2GP-PLYP-D3(BJ)": -0.79}, "agreement": "They disagree on its sign, and span 1.63 eV (333% of ωB97M-V's).", "of_which_eV": {"zero-point": 0.12, "spin–orbit": 0.0}}, "anion's_vertical_detachment_energy": {"the_ion_is": "rearranged", "eV": {"ωB97M-V": 2.26, "PBE0-D3(BJ)": 2.48, "r²SCAN-D4": 2.55, "B2GP-PLYP-D3(BJ)": 1.12}, "agreement": "They agree on its sign, and span 1.43 eV (63% of ωB97M-V's).", "of_which_eV": {"spin–orbit": 0.0}}, "the_extra_electron's_orbital_in_the_relaxed_anion_in_ωB97M-V": {"percent_on": {"Fe 3d": 62, "C 2p": 17, "C 2s": 9, "O 2p": 5, "beyond the free atoms' filled and partly filled shells": 5}, "rms_radius_Å": 1.5, "without_that_electron_it_is_a": "singlet"}, "notes": ["At the neutral's structure, Fe(dmbd)(CO)3⁻ isn't bound in these calculations, so no vertical affinity is given.", "Fe(dmbd)(CO)3⁻ has 1 stretched or broken Fe–C bond (3.49 Å).", "A spectrum is unlikely to show the adiabatic value, since that form is so unlike the neutral, and a barrier may lie between them.", "In the search's def2-SVP, the lowest form with the neutral's bonds is a doublet 0.6 eV higher, which may not be a minimum."]}, "breaking": {"a_threshold_is": "The least energy that an electron has to bring, for two parts at rest in their lowest forms. An ion can appear later than that, since no barrier or rate of breaking is calculated, and attachment happens only at the molecule's resonances, which aren't calculated either. A negative threshold means that the step gives out energy. To break a bond into neutrals or an ion pair, an electron usually has to excite the molecule first, which can take several eV more than the energy given. Only the breaks that are listed were calculated, and another, such as one within a ligand or the loss of H2 or HX, may need less.", "breaks": [{"parts": [{"species": "Fe(CO)3", "name": "tricarbonyliron", "spins": {"Fe(CO)3": "triplet", "Fe(CO)3⁺": "quartet", "Fe(CO)3⁻": "doublet"}, "in_ωB97M-V_eV": {"adiabatic ionisation energy": 6.62, "adiabatic electron affinity": 1.36}}, {"species": "dmbd", "name": "2,3-dimethyl-1,3-butadiene", "spins": {"dmbd": "singlet", "dmbd⁺": "doublet"}, "in_ωB97M-V_eV": {"adiabatic ionisation energy": 8.38}, "notes": ["No form of dmbd⁻ was found that holds its electron and lies less than 1 eV above dmbd, in ωB97X-D3(BJ) and without zero-point energy."]}], "thresholds": [{"bond dissociation energy at 0 K": "Fe(dmbd)(CO)3 → Fe(CO)3 + dmbd", "eV": {"ωB97M-V": 2.43, "PBE0-D3(BJ)": 2.39, "r²SCAN-D4": 2.78, "B2GP-PLYP-D3(BJ)": 3.8}, "agreement": "They agree on its sign, and span 1.41 eV (58% of ωB97M-V's).", "of_which_eV": {"zero-point": -0.16, "spin–orbit": 0.0}}, {"dissociative ionisation": "e⁻ + Fe(dmbd)(CO)3 → Fe(CO)3⁺ + dmbd + 2 e⁻", "eV": {"ωB97M-V": 9.06, "PBE0-D3(BJ)": 9.44, "r²SCAN-D4": 10.61, "B2GP-PLYP-D3(BJ)": 11.11}, "agreement": "They agree on its sign, and span 2.05 eV (23% of ωB97M-V's).", "of_which_eV": {"zero-point": -0.19, "spin–orbit": 0.0}, "dissociation_energy_of_Fe(dmbd)(CO)3⁺_into_these_in_ωB97M-V_eV": 1.99}, {"dissociative ionisation": "e⁻ + Fe(dmbd)(CO)3 → Fe(CO)3 + dmbd⁺ + 2 e⁻", "eV": {"ωB97M-V": 10.81, "PBE0-D3(BJ)": 10.64, "r²SCAN-D4": 10.93, "B2GP-PLYP-D3(BJ)": 12.24}, "agreement": "They agree on its sign, and span 1.60 eV (15% of ωB97M-V's).", "of_which_eV": {"zero-point": -0.21, "spin–orbit": 0.0}, "dissociation_energy_of_Fe(dmbd)(CO)3⁺_into_these_in_ωB97M-V_eV": 3.75}, {"dissociative attachment": "e⁻ + Fe(dmbd)(CO)3 → Fe(CO)3⁻ + dmbd", "eV": {"ωB97M-V": 1.08, "PBE0-D3(BJ)": 0.81, "r²SCAN-D4": 0.86, "B2GP-PLYP-D3(BJ)": 2.32}, "agreement": "They agree on its sign, and span 1.51 eV (140% of ωB97M-V's).", "of_which_eV": {"zero-point": -0.16, "spin–orbit": 0.0}, "dissociation_energy_of_Fe(dmbd)(CO)3⁻_into_these_in_ωB97M-V_eV": 1.56}, {"ion pair": "e⁻ + Fe(dmbd)(CO)3 → Fe(CO)3⁻ + dmbd⁺ + e⁻", "eV": {"ωB97M-V": 9.45, "PBE0-D3(BJ)": 9.06, "r²SCAN-D4": 9.02, "B2GP-PLYP-D3(BJ)": 10.76}, "agreement": "They agree on its sign, and span 1.74 eV (18% of ωB97M-V's).", "of_which_eV": {"zero-point": -0.22, "spin–orbit": 0.0}}]}, {"parts": [{"species": "Fe(dmbd)(CO)2", "name": "dicarbonyl(2,3-dimethylbutadiene)iron", "spins": {"Fe(dmbd)(CO)2": "triplet", "Fe(dmbd)(CO)2⁺": "doublet", "Fe(dmbd)(CO)2⁻": "doublet"}, "in_ωB97M-V_eV": {"adiabatic ionisation energy": 6.45, "adiabatic electron affinity": 1.43}}, {"species": "CO", "name": "carbon monoxide", "spins": {"CO": "singlet", "CO⁺": "doublet"}, "in_ωB97M-V_eV": {"adiabatic ionisation energy": 14.21}, "notes": ["No form of CO⁻ was found that holds its electron and lies less than 1 eV above CO, in ωB97X-D3(BJ) and without zero-point energy."]}], "thresholds": [{"bond dissociation energy at 0 K": "Fe(dmbd)(CO)3 → Fe(dmbd)(CO)2 + CO", "eV": {"ωB97M-V": 1.6, "PBE0-D3(BJ)": 1.83, "r²SCAN-D4": 2.29, "B2GP-PLYP-D3(BJ)": 3.6}, "agreement": "They agree on its sign, and span 2.00 eV (125% of ωB97M-V's).", "of_which_eV": {"zero-point": -0.19, "spin–orbit": 0.0}}, {"dissociative ionisation": "e⁻ + Fe(dmbd)(CO)3 → Fe(dmbd)(CO)2⁺ + CO + 2 e⁻", "eV": {"ωB97M-V": 8.05, "PBE0-D3(BJ)": 8.37, "r²SCAN-D4": 8.96, "B2GP-PLYP-D3(BJ)": 9.71}, "agreement": "They agree on its sign, and span 1.66 eV (21% of ωB97M-V's).", "of_which_eV": {"zero-point": -0.09, "spin–orbit": 0.0}, "dissociation_energy_of_Fe(dmbd)(CO)3⁺_into_these_in_ωB97M-V_eV": 0.99}, {"dissociative ionisation": "e⁻ + Fe(dmbd)(CO)3 → Fe(dmbd)(CO)2 + CO⁺ + 2 e⁻", "eV": {"ωB97M-V": 15.81, "PBE0-D3(BJ)": 15.81, "r²SCAN-D4": 16.12, "B2GP-PLYP-D3(BJ)": 17.63}, "agreement": "They agree on its sign, and span 1.82 eV (12% of ωB97M-V's).", "of_which_eV": {"zero-point": -0.18, "spin–orbit": 0.0}, "dissociation_energy_of_Fe(dmbd)(CO)3⁺_into_these_in_ωB97M-V_eV": 8.75}, {"dissociative attachment": "e⁻ + Fe(dmbd)(CO)3 → Fe(dmbd)(CO)2⁻ + CO", "eV": {"ωB97M-V": 0.17, "PBE0-D3(BJ)": 0.25, "r²SCAN-D4": 0.36, "B2GP-PLYP-D3(BJ)": 1.64}, "agreement": "They agree on its sign, and span 1.47 eV (865% of ωB97M-V's).", "of_which_eV": {"zero-point": -0.23, "spin–orbit": 0.0}, "dissociation_energy_of_Fe(dmbd)(CO)3⁻_into_these_in_ωB97M-V_eV": 0.66}, {"ion pair": "e⁻ + Fe(dmbd)(CO)3 → Fe(dmbd)(CO)2⁻ + CO⁺ + e⁻", "eV": {"ωB97M-V": 14.38, "PBE0-D3(BJ)": 14.22, "r²SCAN-D4": 14.2, "B2GP-PLYP-D3(BJ)": 15.67}, "agreement": "They agree on its sign, and span 1.47 eV (10% of ωB97M-V's).", "of_which_eV": {"zero-point": -0.22, "spin–orbit": 0.0}}]}], "notes": ["In ωB97M-V the lowest dissociative ionisation here is e⁻ + Fe(dmbd)(CO)3 → Fe(dmbd)(CO)2⁺ + CO + 2 e⁻, at 8.05 eV. It's the lowest in the other methods too.", "In ωB97M-V the lowest dissociative attachment here is e⁻ + Fe(dmbd)(CO)3 → Fe(dmbd)(CO)2⁻ + CO, at 0.17 eV. It's the lowest in the other methods too."]}, "structures": [{"species": "Fe(dmbd)(CO)3", "spin": "singlet", "in_ωB97X-D3(BJ)": {"parts": [{"part": "Fe", "count": 1, "Hirshfeld_charge_e": 0.0}, {"part": "dmbd", "count": 1, "distances_Å": {"Fe–C": [2.053, 2.053, 2.06, 2.061]}, "Hirshfeld_charge_e": 0.0}, {"part": "CO", "count": 2, "distances_Å": {"Fe–C": 1.797}, "Hirshfeld_charge_e": 0.0}, {"part": "CO", "count": 1, "distances_Å": {"Fe–C": 1.782}, "Hirshfeld_charge_e": -0.01}], "angles_degrees": {"C–Fe–C": [93, 102], "C–Fe–dmbd": [115, 120]}, "zero_point_energy_eV": 4.688, "atoms_Å": "Fe 0.000 0.000 0.000; C -1.745 -0.001 1.095; C -1.098 1.278 1.172; C -0.680 1.874 2.494; C -0.798 1.889 -0.080; C -0.035 3.186 -0.195; C -1.186 1.139 -1.241; H -1.825 -0.564 2.031; H -2.596 -0.150 0.426; H -0.611 1.092 3.265; H 0.288 2.391 2.441; H -1.437 2.602 2.831; H 0.734 3.298 0.581; H -0.732 4.037 -0.109; H 0.454 3.260 -1.177; H -0.812 1.502 -2.204; H -2.183 0.694 -1.303; C 0.935 -0.638 1.396; O 1.496 -1.039 2.307; C 1.479 0.473 -0.904; O 2.397 0.797 -1.503; C -0.468 -1.500 -0.841; O -0.826 -2.439 -1.385"}}, {"species": "Fe(dmbd)(CO)3⁺", "spin": "doublet", "⟨S²⟩_in_ωB97M-V": 0.76, "spins_relaxed": ["doublet", "quartet"], "electronic_energies_of_other_low_spins_over_this_one_eV": {"quartet": {"ωB97M-V": 0.47, "PBE0-D3(BJ)": 0.64, "r²SCAN-D4": 1.31, "B2GP-PLYP-D3(BJ)": 1.31}}, "starts_relaxed": {"by the learned potential": 48, "by DFT": 6}, "in_ωB97X-D3(BJ)": {"parts": [{"part": "Fe", "count": 1, "Hirshfeld_charge_e": 0.08, "Hirshfeld_spin": 0.87}, {"part": "dmbd", "count": 1, "distances_Å": {"Fe–C": [2.145, 2.145, 2.145, 2.147]}, "Hirshfeld_charge_e": 0.53, "Hirshfeld_spin": 0.09}, {"part": "CO", "count": 2, "distances_Å": {"Fe–C": 1.847}, "Hirshfeld_charge_e": 0.14, "Hirshfeld_spin": 0.02}, {"part": "CO", "count": 1, "distances_Å": {"Fe–C": 1.903}, "Hirshfeld_charge_e": 0.12, "Hirshfeld_spin": 0.01}], "angles_degrees": {"C–Fe–C": [92, 95, 96], "C–Fe–dmbd": [107, 129]}, "zero_point_energy_eV": 4.646, "atoms_Å": "Fe 0.000 0.000 0.000; C 0.061 2.013 -0.742; C -1.195 1.475 -1.000; C -1.724 1.419 -2.410; C -1.957 0.872 0.100; C -3.274 0.190 -0.171; C -1.406 0.854 1.376; H 0.672 2.346 -1.585; H 0.345 2.431 0.228; H -0.933 1.649 -3.136; H -2.177 0.455 -2.671; H -2.507 2.188 -2.514; H -3.260 -0.445 -1.065; H -4.040 0.966 -0.332; H -3.586 -0.416 0.689; H -1.921 0.299 2.164; H -0.690 1.602 1.729; C 0.329 -1.192 1.371; O 0.524 -1.921 2.212; C 1.766 -0.044 -0.554; O 2.843 -0.067 -0.894; C -0.613 -1.324 -1.221; O -0.977 -2.112 -1.945"}}, {"species": "Fe(dmbd)(CO)3⁻", "spin": "doublet", "⟨S²⟩_in_ωB97M-V": 0.8, "starts_relaxed": {"by the learned potential": 24, "by DFT": 3}, "in_ωB97X-D3(BJ)": {"parts": [{"part": "Fe", "count": 1, "Hirshfeld_charge_e": -0.06, "Hirshfeld_spin": 0.99}, {"part": "dmbd", "count": 1, "distances_Å": {"Fe–C": [2.023, 2.035, 2.837, 3.486]}, "Hirshfeld_charge_e": -0.4, "Hirshfeld_spin": 0.0}, {"part": "CO", "count": 2, "distances_Å": {"Fe–C": 1.774}, "Hirshfeld_charge_e": -0.18, "Hirshfeld_spin": 0.01}, {"part": "CO", "count": 1, "distances_Å": {"Fe–C": 1.797}, "Hirshfeld_charge_e": -0.17, "Hirshfeld_spin": -0.01}], "angles_degrees": {"C–Fe–C": [99, 100, 106], "C–Fe–dmbd": [101, 119, 129]}, "zero_point_energy_eV": 4.566, "atoms_Å": "Fe 0.000 0.000 0.000; C -2.880 0.546 1.887; C -1.797 1.340 1.740; C -1.182 1.975 2.970; C -1.129 1.635 0.441; C -0.442 2.988 0.328; C -1.584 0.998 -0.766; H -3.277 0.321 2.883; H -3.373 0.069 1.037; H -1.656 1.599 3.889; H -0.103 1.763 3.022; H -1.301 3.072 2.948; H 0.359 3.123 1.072; H -1.162 3.824 0.451; H 0.020 3.094 -0.665; H -1.401 1.512 -1.717; H -2.509 0.412 -0.770; C 0.883 -0.332 1.503; O 1.493 -0.543 2.471; C 1.362 0.632 -0.986; O 2.213 1.085 -1.633; C -0.245 -1.571 -0.786; O -0.400 -2.588 -1.326"}}], "notes_on_the_results": {"doubts": ["ωB97M-V lies 0.39 eV outside the other functionals' range for e⁻ + Fe(dmbd)(CO)3 → Fe(CO)3⁺ + dmbd + 2 e⁻ (and over 0.3 eV for 1 more threshold), so the main value is unsure. In smaller compounds of transition metals where it did so, CCSD(T) usually lay towards the others.", "The double hybrid lies 1.51 eV outside the other functionals' range for e⁻ + Fe(dmbd)(CO)3 → Fe(dmbd)(CO)2 + CO⁺ + 2 e⁻ (and over 0.6 eV for the vertical ionisation energy, the adiabatic ionisation energy, the anion's vertical detachment energy, the adiabatic electron affinity and 8 more thresholds). Either side may be wrong, as where one determinant describes a species badly.", "In the reference determinant of B2GP-PLYP-D3(BJ), Fe(dmbd)(CO)3⁻ is a mixture of spins (⟨S²⟩ is 1.92, against 0.75 for a pure doublet), which makes B2GP-PLYP-D3(BJ) less sure.", "In the reference determinant of B2GP-PLYP-D3(BJ), Fe(CO)3 is a mixture of spins (⟨S²⟩ is 2.40, against 2.00 for a pure triplet), which makes B2GP-PLYP-D3(BJ) less sure.", "The methods disagree on the spin of Fe(CO)3⁻: the quartet is lower in B2GP-PLYP-D3(BJ), by up to 0.21 eV. The relaxed Fe(CO)3⁻ is taken as the doublet in every method.", "In the reference determinant of B2GP-PLYP-D3(BJ), Fe(CO)3⁻ is a mixture of spins (⟨S²⟩ is 1.69, against 0.75 for a pure doublet), which makes B2GP-PLYP-D3(BJ) less sure.", "The methods disagree on the spin of Fe(dmbd)(CO)2: the singlet is lower in r²SCAN-D4 and B2GP-PLYP-D3(BJ), by up to 0.96 eV. The relaxed Fe(dmbd)(CO)2 is taken as the triplet in every method.", "In the reference determinant of B2GP-PLYP-D3(BJ), Fe(dmbd)(CO)2 is a mixture of spins (⟨S²⟩ is 2.72, against 2.00 for a pure triplet), which makes B2GP-PLYP-D3(BJ) less sure.", "The quartet of Fe(dmbd)(CO)2⁺ lies too close to its doublet to be sure of its spin.", "In the reference determinant of B2GP-PLYP-D3(BJ), Fe(dmbd)(CO)2⁻ is a mixture of spins (⟨S²⟩ is 1.79, against 0.75 for a pure doublet), which makes B2GP-PLYP-D3(BJ) less sure."]}, "run_times": ["ωB97X-D3(BJ) relaxations of a neutral species, with its vibrations, and its single points in four functionals and with spin–orbit coupling, and its ions at that structure, its Hartree–Fock orbitals and its dipole in small fields, in PySCF, 2 runs (21 to 23 atoms): 2,351 to 2,699 s each on 16 vCPUs (AMD EPYC).", "search over the ions' shapes, conformers and spins, with the learned potential OrbMol-v2, 4 runs (7 to 23 atoms): 39 to 276 s each on 4 vCPUs (AMD EPYC).", "ωB97X-D3(BJ) relaxations of a cation, with its vibrations, and its single points in four functionals and with spin–orbit coupling, in PySCF, 2 runs (21 to 23 atoms): 2,611 to 4,201 s each on 16 vCPUs (AMD EPYC, Intel Xeon).", "ωB97X-D3(BJ) relaxations of an anion, with its vibrations, and its single points in four functionals and with spin–orbit coupling, in PySCF, 2 runs (21 to 23 atoms): 2,255 to 5,074 s each on 16 vCPUs (AMD EPYC).", "ωB97X-D3(BJ) relaxations of a neutral species, with its vibrations, and its single points in four functionals and with spin–orbit coupling, and its ions at that structure, its Hartree–Fock orbitals and its dipole in small fields, in PySCF, 2 runs (7 to 16 atoms): 294 to 1,096 s each on 8 vCPUs (AMD EPYC).", "ωB97X-D3(BJ) relaxations of a cation, with its vibrations, and its single points in four functionals and with spin–orbit coupling, in PySCF, 2 runs (7 to 16 atoms): 214 to 1,305 s each on 8 vCPUs (AMD EPYC, Intel Xeon).", "ωB97X-D3(BJ) relaxations of an anion, with its vibrations, and its single points in four functionals and with spin–orbit coupling, in PySCF (7 atoms): 3,032 s on 8 vCPUs (AMD EPYC).", "ωB97X-D3(BJ) relaxations of an anion, in PySCF (16 atoms): 77 s on 8 vCPUs (AMD EPYC).", "ωB97X-D3(BJ) relaxations of a neutral species, with its vibrations, and its single points in four functionals and with spin–orbit coupling, and its ions at that structure, its Hartree–Fock orbitals and its dipole in small fields, in PySCF (2 atoms): 21 s on 4 vCPUs (AMD EPYC).", "ωB97X-D3(BJ) relaxations of a cation, with its vibrations, and its single points in four functionals and with spin–orbit coupling, in PySCF (2 atoms): 26 s on 4 vCPUs (AMD EPYC).", "ωB97X-D3(BJ) relaxations of an anion, in PySCF (2 atoms): 14 s on 4 vCPUs (AMD EPYC)."]}